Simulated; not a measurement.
{"formula": "C6H9NO7S", "space_group": "P-1", "property": "refractive index and optical absorption", "method": {"name": "r²SCAN+rVV10 by independent particles, moved to HSE06's gap, without excitons, local fields, phonons or spin–orbit coupling", "program": "dft", "known_error": "In our tests on three crystals of molecules or rare-gas atoms the refractive index was 6 to 9% too high, partly because their relaxed cells are denser than the measured ones."}, "notes": ["Local fields, which are strong in a molecule or a molecular ion, would lower the index most along its bonds, and can halve the birefringence, though they hardly changed a carbonate's.", "The onsets rest on HSE06's gap, which is too narrow in such crystals, and leave out excitons, which lower a real edge and so take back much of that error, or reverse it. In our two tests, that gap lay 0.3 and 0.4 eV above the measured edge of absorption.", "Coordinates of k are in the reciprocal axes of the conventional cell.", "The remaining notes are on the crystal's structure and ground state.", "In a crystal of molecules, the gap in r²SCAN+rVV10 was typically 35 to 45% narrower than by G₀W₀ in our tests."], "caution": "The crystal's structure or ground state is in some doubt; see the notes after the results.", "structure": {"cell": {"a": 7.646, "b": 7.763, "c": 9.204, "alpha": 89.65, "beta": 92.64, "gamma": 117.61}, "sites": [["C", "2i", 0.0353, 0.2738, 0.2093], ["C", "2i", 0.0213, 0.2585, 0.9073], ["C", "2i", 0.1502, 0.7836, 0.0228], ["C", "2i", 0.1392, 0.7768, 0.872], ["C", "2i", 0.2063, 0.32, 0.1366], ["C", "2i", 0.1998, 0.3106, 0.9856], ["H", "2i", 0.0366, 0.2772, 0.3265], ["H", "2i", 0.2889, 0.8258, 0.083], ["H", "2i", 0.2329, 0.1559, 0.5384], ["H", "2i", 0.2611, 0.5458, 0.5222], ["H", "2i", 0.2911, 0.698, 0.4004], ["H", "2i", 0.2952, 0.0639, 0.4066], ["H", "2i", 0.3433, 0.3593, 0.1987], ["H", "2i", 0.332, 0.3415, 0.9287], ["H", "2i", 0.4804, 0.2736, 0.5008], ["O", "2i", 0.1033, 0.1244, 0.6774], ["O", "2i", 0.1226, 0.4471, 0.6666], ["O", "2i", 0.1976, 0.8409, 0.3309], ["O", "2i", 0.3473, 0.6163, 0.4429], ["O", "2i", 0.3224, 0.1877, 0.4557], ["O", "2i", 0.3272, 0.8765, 0.6698], ["O", "2i", 0.4579, 0.8198, 0.8662], ["N", "2i", 0.3206, 0.8278, 0.7971], ["S", "2i", 0.0136, 0.2474, 0.7153]], "relaxed_in": "r²SCAN+rVV10", "starting_structure": "a measured one from the Crystallography Open Database"}, "values": {"refractive_index_at_long_wavelengths": 1.68, "electronic_permittivity": 2.83, "refractive_index_at_589_nm": 1.72, "refractive_index_at_589_nm_by_polarisation": {"at 15° from b": 1.5, "at 41° from a": 1.8, "at 38° from c": 1.84}, "birefringence_at_long_wavelengths": 0.297, "birefringence_at_589_nm": 0.344, "abbe_number": 22, "onset_of_direct_absorption_at_1_per_μm_eV": 4.24, "onset_above_band_gap_eV": 0.01, "onset_of_direct_absorption_at_10_per_μm_eV": 4.28, "direct_absorption_at_589_nm_per_μm": 0, "efficiency_of_an_ideal_solar_cell_0.5_μm_thick_by_direct_absorption_percent": 0.0}, "ground_state": {"method": "r²SCAN+rVV10", "program": "dft", "energy_above_hull_meV_per_atom": 294, "magnetic_order": "none"}, "notes_on_the_results": {"notes": ["Every transition is moved up by 0.96 eV, which makes the least direct gap 4.24 eV, as in HSE06. That is also its band gap, to within 0.02 eV.", "The transition across r²SCAN+rVV10's least direct gap, at the zone-boundary point k = (0.5, 0, −0.5), is weak: its Kane energy 2|p|²/m is 0.24 eV, as a mean over polarisations. That is summed over the 2 transitions within about 0.03 eV of the lowest. The first transition at that point whose mean Kane energy is 1 eV or more lies 1.66 eV higher. But absorption is strong just above that gap, so the transition across the least direct gap doesn't describe the edge.", "Some polarisation reaches 1 per μm at 4.24 eV, and at 4.44 eV all of them do, a spread of 0.20 eV. The first polarisation lies at 15° from a and the last at 15° from b, 89° apart.", "Up to 11 eV, the mean ε₂, smoothed by 0.1 eV, has 5 peaks, of which the lowest in energy and the most prominent are 2.5 at 4.5 eV, 1.2 at 5.0 eV, 4.3 at 6.1 eV and 2.3 at 6.8 eV.", "The remaining notes are on the crystal's structure and ground state.", "The crystal's relaxation moved far from the starting structure.", "Its volume ends 6% smaller than in the measured structure from which it began. The calculation leaves out thermal and zero-point expansion."]}, "run_times": {"this_property": ["HSE06 single point with band energies (48 atoms, 12 k-points, bands at 6 k-points): 20 s on 16 vCPUs (AMD EPYC).", "r²SCAN+rVV10 single point with independent-particle optics (48 atoms, 48 k-points, 203 bands, k·p interpolation between the k-points): 42 s on 16 vCPUs (Intel Xeon).", "r²SCAN+rVV10 single point with independent-particle optics (48 atoms, 48 k-points, 1 k-point for the optics, 68 empty bands): 32 s on 16 vCPUs (AMD EPYC).", "Together these used 25 vCPU-minutes."]}}